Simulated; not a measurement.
{"formula": "AlBS3", "space_group": "Cmc2_1", "property": "dielectric response", "method": {"name": "r²SCAN perturbation theory for the field, and r²SCAN+rVV10 finite displacements for the vibrations, at 0 K", "program": "dft", "known_error": "In our tests against measurements, in r²SCAN, electronic permittivities of main-group and closed-shell compounds were typically 4% too high (65 crystals), and static ones under 20 were 4% off (85, mostly measured at room temperature)."}, "notes": ["The indices and the reflectance, at normal incidence, hold well below the gap and above the vibrations, and the polarisability is by Clausius and Mossotti's relation. A single permittivity is a mean over directions, and the single index and the reflectance follow from the mean electronic permittivity. The principal indices are listed lowest first, and the birefringence is their spread.", "Tensors have x along a and y in the plane of a and b, and a Born tensor is that of the atom at its site's listed position, with a row for each direction of the field. An element's sites are numbered in the structure's order.", "The listed frequencies are harmonic, at Γ and transverse, with each degenerate set given once. Stability away from Γ wasn't calculated.", "The static permittivity is for a cell that keeps its shape, so it leaves out any part from a piezoelectric strain.", "The remaining notes are on the crystal's structure and ground state.", "The gap in r²SCAN+rVV10 is typically 20 to 30% too narrow, by our tests."], "structure": {"cell": {"a": 3.3, "b": 18.433, "c": 5.489}, "sites": [["Al", "4a", 0, 0.1697, 0], ["B", "4a", 0, 0.3781, 0.0597], ["S", "4a", 0, 0.0739, 0.6961], ["S", "4a", 0, 0.2833, 0.2223], ["S", "4a", 0, 0.388, 0.7194]], "relaxed_in": "r²SCAN+rVV10", "starting_structure": "a calculated one from the Alexandria database"}, "values": {"static_permittivity": 8.36, "electronic_permittivity": 5.54, "ionic_permittivity": 2.81, "refractive_index": 2.35, "principal_refractive_indices": [2.137, 2.455, 2.457], "birefringence": 0.32, "reflectance_below_the_gap": 0.163, "electronic_polarisability_Å3_per_formula_unit": 12.0, "static_permittivity_tensor": [[9.79, 0, 0], [0, 5.6, 0], [0, 0, 9.67]], "electronic_permittivity_tensor": [[6.03, 0, 0], [0, 4.57, 0], [0, 0, 6.03]], "born_charges_e": [{"site": "Al", "mean": 2.86, "tensor": [[3.12, 0, 0], [0, 2.07, 0.23], [0, 0.02, 3.37]]}, {"site": "B", "mean": 1.68, "tensor": [[2.04, 0, 0], [0, 0.93, -0.2], [0, -0.56, 2.07]]}, {"site": "S1", "mean": -1.31, "tensor": [[-2.16, 0, 0], [0, -0.56, -0.14], [0, -0.29, -1.19]]}, {"site": "S2", "mean": -1.65, "tensor": [[-1.47, 0, 0], [0, -1.65, -0.13], [0, -0.06, -1.83]]}, {"site": "S3", "mean": -1.58, "tensor": [[-1.53, 0, 0], [0, -0.79, -0.21], [0, -0.31, -2.41]]}], "infrared_active_frequencies_cm-1": [109, 165, 194, 207, 233, 235, 240, 262, 268, 346, 359, 376, 398, 399, 409, 459, 468, 472, 628, 641, 751, 775], "permittivity_that_each_adds": [0.0, 0.0, 0.0, 0.12, 0.06, 0.22, 0.0, 0.05, 0.29, 0.1, 0.39, 0.0, 0.14, 0.05, 0.08, 0.77, 0.05, 0.21, 0.09, 0.01, 0.17, 0.0], "other_optical_frequencies_cm-1": [88, 198, 236, 394, 458], "highest_polar_longitudinal_frequency_cm-1": 787}, "ground_state": {"method": "r²SCAN+rVV10", "program": "dft", "energy_above_hull_meV_per_atom": 38, "magnetic_order": "none"}, "notes_on_the_results": {"notes": ["Light that passes straight through the layers has indices of 2.455 and 2.457, which differ by 0.001.", "For a field straight across the layers the static permittivity is 5.60. Of the 2.81 that the ions add to the mean permittivity, 0.77 comes from the vibration at 459 cm⁻¹ (kinetic energy 74% B and 20% S), 0.39 from that at 359 cm⁻¹ (63% S and 34% Al) and 0.29 from that at 268 cm⁻¹ (51% Al and 45% S). The lowest vibration that adds 0.1 or more is at 207 cm⁻¹ (83% S and 10% Al), and adds 0.12. The polar vibrations' mean frequency, weighted by what each adds and taken over inverse squares, is 345 cm⁻¹.", "The lowest optical vibration's kinetic energy is 68% S and 24% Al, and the highest one's 87% B and 11% S."]}, "run_times": {"this_property": ["r²SCAN+rVV10 finite-difference Γ-point phonons with their ground state (10 atoms, 135 k-points): 2.9 min on 16 vCPUs (Intel Xeon).", "r²SCAN DFPT permittivity and Born charges with their ground state (10 atoms, 135 k-points, further k-points of its own for the field's response): 14 s on 16 vCPUs (AMD EPYC).", "Together these used 50 vCPU-minutes."]}}